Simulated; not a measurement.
{"material": "amorphous Zn₄₀Ga₂₄Si₂₁Sn₁₅ oxide", "nominal_atomic_percent": {"Ga": 9.68, "O": 59.68, "Si": 8.47, "Sn": 6.05, "Zn": 16.13}, "how_its_cells_were_made": "The learned potential PET-MAD-S 1.6 cooled 6 melts of about 102 atoms (starting temperature 3300 to 4100 K) at 72 to 90 K/ps, with its pressure corrected to DFT's, to 45% of their starting temperature, and then to 300 K in a few ps. VASP, in r²SCAN+rVV10 without spin, then relaxed each glass's atoms and volume at 0 K. Springs kept the hot anions from pairing. So fast a quench leaves more disorder than a real glass has, and the composition may really crystallise or unmix.", "cell": "Number 3 of 6. One cell's values scatter about the glass's.", "atoms_in_the_cell": {"Ga": 10, "O": 62, "Si": 9, "Sn": 6, "Zn": 17}, "structure": {"method": "A learned potential's quench, last relaxed in r²SCAN+rVV10 by our DFT code.", "cubic_cell_side_angstrom": 10.944, "positions_angstrom": {"Ga": [[10.48, 3.61, 3.32], [9.55, 2.94, 8.51], [2.03, 2.16, 1.69], [7.67, 6.99, 2.28], [1.43, 3.94, 7.65], [1.76, 5.18, 4.81], [6.22, 3.03, 8.51], [10.53, 6.03, 7.38], [6.56, 9.61, 2.64], [5.7, 5.93, 10.55]], "O": [[2.26, 0.4, 2.28], [6.77, 7.98, 3.63], [2.86, 2.15, 10.84], [10.49, 4.15, 7.49], [4.06, 8.5, 5.57], [2.02, 6.91, 1.5], [6.2, 1.93, 4.66], [3.99, 7.07, 7.72], [4.37, 4.73, 0.51], [0.77, 5.09, 0.06], [1.28, 0.27, 9.77], [7.71, 10.91, 6.04], [9.7, 8.23, 4.92], [6.72, 7.36, 9.6], [4.07, 6.99, 10.3], [10.54, 0.02, 3.97], [5.18, 0.42, 6.59], [4.25, 6.64, 3.01], [6.06, 5.46, 6.15], [3.87, 2.61, 2.19], [9.11, 8.92, 8.15], [8.99, 0.77, 0.9], [2.84, 4.64, 8.67], [9.58, 7.4, 2.25], [2.32, 8.63, 8.89], [2.12, 3.06, 6.18], [6.81, 8.41, 1.13], [0.59, 9.29, 1.9], [2.59, 9.58, 0.29], [8.9, 8.08, 10.63], [3.26, 1.22, 8.42], [8.07, 5.58, 3.52], [8.29, 10.11, 3.1], [10.83, 4.92, 4.52], [7.84, 3.2, 7.68], [0.88, 2.43, 3.17], [4.83, 9.28, 8.91], [7.0, 5.66, 1.03], [8.86, 6.35, 6.67], [4.97, 3.12, 7.03], [2.24, 4.63, 3.1], [7.29, 10.11, 9.99], [5.92, 0.12, 1.63], [5.72, 10.43, 4.21], [0.97, 2.59, 8.88], [9.44, 3.69, 10.17], [9.34, 1.14, 8.85], [1.26, 5.95, 6.64], [2.81, 0.49, 5.16], [8.8, 2.78, 3.41], [6.72, 2.61, 1.27], [5.73, 4.79, 8.99], [5.83, 4.14, 3.29], [1.82, 7.12, 4.21], [3.55, 5.34, 5.55], [0.09, 9.19, 10.08], [9.86, 4.42, 1.67], [6.63, 8.31, 6.42], [10.58, 6.86, 8.97], [0.39, 2.44, 0.6], [3.08, 8.97, 2.82], [5.93, 1.85, 9.85]], "Si": [[2.76, 7.3, 2.89], [10.64, 3.89, 0.28], [6.31, 0.48, 5.4], [2.09, 9.83, 1.81], [9.93, 8.25, 9.39], [1.63, 9.62, 9.95], [7.35, 8.57, 10.54], [3.88, 8.03, 9.05], [2.14, 1.66, 9.47]], "Sn": [[3.53, 1.69, 6.55], [7.15, 0.84, 0.19], [7.67, 4.08, 2.25], [4.34, 5.13, 7.4], [4.09, 4.67, 2.54], [10.09, 9.16, 3.22]], "Zn": [[7.76, 4.87, 6.82], [7.62, 7.55, 7.8], [0.15, 6.53, 1.39], [9.52, 6.34, 4.56], [10.37, 0.93, 10.53], [5.85, 3.79, 5.17], [7.95, 8.99, 5.2], [3.78, 9.97, 4.42], [9.16, 0.96, 2.91], [1.24, 0.87, 4.2], [5.55, 7.2, 5.01], [4.7, 2.77, 0.2], [5.11, 9.37, 7.05], [2.67, 7.31, 6.11], [5.52, 1.71, 2.78], [8.49, 10.73, 7.84], [2.63, 5.53, 10.55]]}}, "density": {"method": "The volume that VASP's r²SCAN+rVV10 gave after the learned potential's quench.", "known_error": "It was 4% from the measured density (root mean square) in 45 oxide glasses and dense films.", "g_per_cm3": 4.77}, "thermal_conductivity": {"method": "Calculated by the harmonic theory of Allen and Feldman, in r²SCAN+rVV10 without spin, by our plane-wave PAW DFT code. That relaxed the cell's atoms again at its volume, to 0.003 eV/Å, and found its force constants by perturbation theory, at 500 eV and Γ. They were interpolated to 4×4×4 wavevectors, with the long-ranged forces of the Born charges. A mode's diffusivity sums its couplings to the others by the heat flux, and we gave that sum's delta function a Gaussian's standard deviation of 1.1 meV, which is four spacings of the lower half of the modes. The modes have Bose–Einstein statistics, and the structure is frozen at every temperature. Anharmonicity, the long free paths of sound waves, any electrons' heat and a film's interfaces are left out.", "known_error": "It usually reads low, and it failed its check on films. For about 55 bulk oxide glasses at room temperature, it gave a median 0.8 of the measured value, and 0.65 to 1.1 for eight in ten. About a quarter of those were measured as diffusivities, which we multiplied by our own heat capacities. For 19 oxide and nitride films the median was 0.8 too, but that range was 0.5 to 1.6, and it predicted the changes between one laboratory's films no better than assuming none. In–Zn and In–Ga–Zn oxides read 0.45 to 0.75, and no oxide of Hf or Zr could be checked. Other temperatures are nearly unchecked, and the cold values can be much lower still, as Si₃N₄'s was at 100 K.", "at_300_k_w_per_m_k": 0.689, "along_x_y_and_z_at_300_k_w_per_m_k": [0.674, 0.789, 0.604], "by_temperature_w_per_m_k": {"100 K": 0.405, "150 K": 0.521, "200 K": 0.599, "250 K": 0.652, "300 K": 0.689, "400 K": 0.736, "500 K": 0.762, "600 K": 0.778}}, "dielectric_response": {"method": "Perturbation theory in r²SCAN+rVV10 by our DFT code, on a shifted 2×2×2 mesh, with the ions' part from the harmonic modes at Γ. One soft mode can dominate that part in a cell.", "known_error": "These weren't themselves checked against measurements. In 356 oxide cells both constants were a median 2% above those of a method in VASP, whose static constant erred by about 25% against measured oxides. That one was 1.6 to 1.8 times too high for five of nine films with much La or Zr, and only 0.4 to 0.6 of the four highest measured constants, those of Nb₂O₅, SrTa₂O₆, LaLuO₃ and a bismuth borate.", "electronic_dielectric_constant": 3.4, "static_dielectric_constant": 11.1, "mean_born_charges_e": {"Ga": 2.94, "O": -1.88, "Si": 3.24, "Sn": 3.71, "Zn": 2.11}}, "run_times": ["r²SCAN+rVV10 relaxation, perturbation theory with a field and Allen–Feldman sums in our DFT code (104 atoms): 555 s on 16 vCPUs (AMD EPYC)."]}